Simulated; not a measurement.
{"formula": "Sr2TaMoO6", "space_group": "Fm-3m", "property": "electric field gradients and quadrupole couplings", "method": {"name": "r²SCAN+U (U = 2.7 eV on Mo)", "program": "dft", "known_error": "In our tests on 74 crystals, none a known magnet or with a U, 83 quadrupole couplings lay typically 10% from the measured ones, but small ones can be far off, and in four salts with nearly degenerate d orbitals Fe's Mössbauer splittings were mostly 1.6 to 3 times too large."}, "notes": ["The gradients are for atoms at rest. Vzz is the tensor's principal value of largest size. A coupling is the size of eQVzz/h, for the isotope's tabulated quadrupole moment Q (Stone, IAEA, INDC(NDS)-0833, 2021).", "Spin–orbit coupling is left out, which can move the gradients at and beside Ta. In our tests it moved some heavy elements' by next to nothing, and Bi's in Bi₂Se₃ by over half.", "The remaining notes are on the crystal's structure and ground state.", "The gap in r²SCAN+U may be too narrow, but a U on Mo or W can also open a gap in a crystal that is really a metal.", "r²SCAN+U can choose the wrong magnetic order, or give one to a crystal that really has none."], "structure": {"cell": {"a": 8.101}, "sites": [["Sr", "8c", 0.25, 0.25, 0.25], ["Ta", "4a", 0, 0, 0], ["Mo", "4b", 0.5, 0.5, 0.5], ["O", "24e", 0.2433, 0, 0]], "relaxed_in": "r²SCAN+U (U = 2.7 eV on Mo)", "starting_structure": "a calculated one from the Alexandria database"}, "values": {"sites": {"Sr": {"Vzz_1e21_V_per_m2": -0.017, "asymmetry": 0.0, "isotope": "87Sr", "quadrupole_coupling_size_MHz": 0.126, "highest_NQR_line_MHz": 0.021}, "Ta": {"Vzz_1e21_V_per_m2": -0.28, "asymmetry": 0.0, "isotope": "181Ta", "quadrupole_coupling_size_MHz": 21.8, "highest_NQR_line_MHz": 4.68}, "Mo": {"Vzz_1e21_V_per_m2": -0.093, "asymmetry": 0.0, "isotope": "95Mo", "quadrupole_coupling_size_MHz": 0.05, "highest_NQR_line_MHz": 0.015}, "O": {"Vzz_1e21_V_per_m2": 2.05, "asymmetry": 0.11, "Vzz_axis": "along ⟨100⟩ (along its bonds to Mo and Ta)", "isotope": "17O", "quadrupole_coupling_size_MHz": 1.27, "highest_NQR_line_MHz": 0.379}}}, "ground_state": {"method": "r²SCAN+U", "program": "dft", "energy_above_hull_meV_per_atom": 22, "magnetic_order": "antiferromagnetic"}, "notes_on_the_results": {"notes": ["Among the atoms of O, Vzz lies along 3 different directions.", "By Löwdin's projections, O's p orbital along the axis of Vzz holds 1.62 electrons, and the two across it 1.70 each on average. These counts move charge from anions to cations, so they compare only between sites with like neighbours, and to about 0.03 electron. In our tests an imbalance of under 0.2 electron followed the gradient poorly.", "The gradients are those of the magnetic state, whose order, uneven filling of the orbitals or slight distortion can give a site a gradient or an asymmetry that the structure's symmetry forbids. Where it makes a site's atoms differ, the largest is given. Vzz runs from +1.97 to +2.05 at O. An NQR line leaves out the hyperfine field of that order, which would split it.", "The remaining notes are on the crystal's structure and ground state.", "The crystal lies 22 meV per atom above another structure of this formula, one from Alexandria in space group P2_1/c."]}, "run_times": {"this_property": ["r²SCAN+U single point with electric field gradients (20 atoms, 150 k-points, spin-polarised): 15 s on 16 vCPUs (AMD EPYC).", "r²SCAN+U single point (20 atoms, 150 k-points, spin-polarised): 24 s on 16 vCPUs (AMD EPYC).", "Together these used 10 vCPU-minutes."]}}